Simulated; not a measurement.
{"formula": "Nb2W3Mo2", "space_group": "R-3m", "property": "surface energy and work function", "of": {"face": "(0 0 0 1)", "terminations": ["Mo, with W at 0.93 Å beneath it as cut", "Nb, with W at 0.98 Å beneath it as cut"]}, "method": {"name": "r²SCAN on a slab", "program": "dft", "known_error": "In our r²SCAN tests, work functions were 0.2 eV too low on average and up to 0.7 (37 faces of 16 crystals), and five elements' mean surface energies within 21% of measurement; compounds' are untested."}, "notes": ["The surface stress is rough: in our test on one face of a metal, it went from 0.8 to 1.9 N/m with the mesh and the thickness.", "The cut breaks 22.6 Nb–Mo (2.74 to 2.75 Å), 22.6 W–Mo (2.74 to 3.20 Å), 17.0 Nb–W (3.18 Å) and 5.7 W–W (2.79 Å) bonds per nm², for the two new faces together.", "The slab's two sides differ, so its energy and stress are their means, and any pair of numbers is in the order of the terminations.", "The slab is bare and stoichiometric. A learned potential (PET-OMat) chose its cut and starting positions, from which r²SCAN relaxed it, with its middle held. A reconstruction may have been missed, and no other thickness was tried.", "The values leave out spin–orbit coupling."], "values": {"mean_surface_energy_J_per_m2": 3.45, "work_function_eV": [3.99, 3.41], "mean_tensile_surface_stress_averaged_over_directions_N_per_m": 2.8, "outer_atoms_move_out_from_slab_middle_A": [{"Mo": -0.26}, {"Nb": -0.17}]}, "structure": {"cell": {"a": 4.517, "c": 19.381}, "sites": [["Nb", "6c", 0, 0, 0.4268], ["W", "3a", 0, 0, 0], ["W", "6c", 0, 0, 0.1441], ["Mo", "6c", 0, 0, 0.2853]], "relaxed_in": "r²SCAN", "starting_structure": "a calculated one from the Alexandria database", "slab": {"atoms": 14, "thickness_A": 12.9, "surface_cell": {"a": 4.52, "b": 4.52, "gamma": 120.0}}}, "ground_state": {"method": "r²SCAN", "program": "dft", "energy_above_hull_meV_per_atom": 1, "magnetic_order": "none"}, "notes_on_the_results": {"notes": ["Another cut of this face gives 3.35 J/m², as the mean of its two sides."]}, "run_times": {"this_property": ["The learned potential PET-OMat, first guess at the structure, which DFT may not use (7 atoms): 11 s on 4 vCPUs (Intel Xeon).", "The learned potential PET-OMat, screening and relaxations of candidate slabs, 3 runs (at most 112 atoms): from 20 s (1 face) to 99 s (16 faces) on 16 vCPUs (Intel Xeon), summing to 2.4 min.", "r²SCAN relaxation in a fixed cell, 2 runs (cell with vacuum): 52 s (28 atoms, 64 k-points, 6 steps) and 67 s (35 atoms, 32 k-points, 5 steps) on 16 vCPUs (AMD EPYC).", "r²SCAN single point, 2 runs (cell with vacuum): 4 s (28 atoms, 144 k-points) and 4 s (35 atoms, 60 k-points) on one H100 GPU.", "r²SCAN single point (7 atoms, 1,740 k-points): 43 s on 16 vCPUs (AMD EPYC).", "r²SCAN single point (7 atoms, 2,448 k-points): 65 s on 4 vCPUs (AMD EPYC).", "r²SCAN relaxation in a fixed cell (14 atoms, 64 k-points, cell with vacuum, 6 steps): 39 s on 4 vCPUs (Intel Xeon 6975P-C).", "r²SCAN relaxation in a fixed cell (14 atoms, 64 k-points, cell with vacuum, 5 steps): 10 s on 16 vCPUs (AMD EPYC).", "r²SCAN single point, 3 runs: from 18 s (14 atoms, 144 k-points, cell with vacuum) to 62 s (7 atoms, 1,584 k-points) on 4 vCPUs, summing to 2.1 min.", "Together these used 1.7 vCPU-hours and 8 s of an H100.", "These runs were for 4 cuts of its faces together."]}}